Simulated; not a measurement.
{"title": "HF breaking the Si–Si back bond of (*Si)₂SiF₂, on Si₀.₅Ge₀.₅(100)-(2×1), with one F on each dimer atom (after 1 F₂), at site 6", "sort": "cleavage of a back bond", "process": "chemical etching, by neutral molecules or atoms in a vacuum, with no ions, light or solvent", "equation": "(*Si)₂SiF₂ + HF(g) → (*Si)SiF₃ + *SiH", "notation": "A star marks an atom that is bound to the rest of the solid, a dot a dangling bond, and (g) one molecule or atom in the gas.", "surface": "Si₀.₅Ge₀.₅(100)-(2×1), with one F on each dimer atom. It was made from the H-ended face, with F in place of each H. The surface had already been through (*GeF)(*Si)₂SiF + F₂(g) → (*Si)₂SiF₂ + *GeF₂. Each earlier step gave the lowest such product that a search found, whatever its barrier.", "molecules": ["HF, hydrogen fluoride"], "series": [{"series": "A molecule breaks one of a surface atom's bonds (the proton's relay: none; the surface: Si₀.₅Ge₀.₅(100)-(2×1), with one F on each dimer atom; the site: 6; the bond: to *Si (a back bond); the atom's end groups: F₂; the atom's bonds to the solid: 2; the earlier steps: 1 × F₂)", "what_changes": "the etchant", "here": "HF"}, {"series": "A molecule breaks one of a surface atom's bonds (the etchant: HF; the proton's relay: none; the atom's end groups: F₂; the atom's bonds to the solid: 2; the earlier steps: 1 × F₂; the kind of bond: one to the solid)", "what_changes": "the surface and its site, and where an atom has unlike bonds the one that breaks", "here": "Si₀.₅Ge₀.₅(100)-(2×1), with one F on each dimer atom; site 6; (*Si)₂SiF₂; bond to *Si (a back bond)"}, {"series": "A molecule breaks one of a surface atom's bonds (the etchant: HF; the proton's relay: none; the surface: Si₀.₅Ge₀.₅(100)-(2×1), with one F on each dimer atom; the site: 6; the atom's end groups at first: F; the kind of bond: one to the solid; the earlier steps' gas: F₂)", "what_changes": "the number of earlier steps on that atom, and where an atom has unlike bonds the one that breaks", "here": "1, (*Si)₂SiF₂, bond to *Si (a back bond)"}, {"series": "A molecule breaks one of a surface atom's bonds (the etchant: HX; the proton's relay: none; the surface: Si₀.₅Ge₀.₅(100)-(2×1), with one X on each dimer atom; the site: atom 55, (*Si)₂SiX₂; the bond: to *Si (a back bond); the atom's end groups: X₂; the atom's bonds to the solid: 2; the earlier steps: 1 × X₂)", "what_changes": "the halogen X", "here": "F"}], "method": {"slab": "The slab was cut from the bulk crystal, with 7 atomic layers and an H-capped back. The lowest 2 layers and their H are held. For this record DFT relaxed all but the 32 held atoms of the slab's 82 (Ge₂₈Si₂₈H₁₆F₁₀), in a periodic cell of 11.07 by 11.07 Å at 90° (1.22 nm²) that is 25 Å high. The cell's sides and the held atoms' places were set beforehand, with our DFT code, another plane-wave PAW code.", "dft": "Plane-wave PAW DFT in VASP 6.6.1, with a cutoff of 500 eV, a 2×2 mesh of k-points shifted from Γ by 0.5 and 0.5 of a step, Gaussian smearing of 0.01 eV and a dipole correction. Each gas is one molecule in a box, at the same cutoff. The PAW datasets are VASP's F_GW_new, Ge_GW, Ge_d, H_GW and Si, whose projectors are applied in real space on slabs. Of an element's two, the one with the d shell as valence is for its atoms in the bonds that the search named, those that leave, those bound to N, O or F before the step, and a gas's. Structures were converged on r²SCAN+rVV10's own forces, to 0.03 eV/Å unless a doubt says otherwise, by our optimiser, in which a learned potential only chooses the next point. Each energy is then a single point from a fresh start, with its total moment held at a whole number. Where a closed shell on a slab had orbitals that polarise easily, or a narrow gap, a start with opposed moments was tried too, and a triplet if that won, if the gap was narrow or, in r²SCAN+rVV10, if one atom had filled and empty levels close together. A molecule with a small gap was tried at other total moments. Other methods began from r²SCAN+rVV10's moments, and on a slab kept an open shell's total. The lowest state is given, and that search can miss a lower one. The values in HSE06-D3(BJ), rev-vdW-DF2 and RPBE are such single points on r²SCAN+rVV10's structures, and not those methods' own minima or saddles. RPBE has no dispersion term, so can put a state that dispersion binds, as it does a large adsorbed molecule, far too high. Short launches in RPBE start each run, seed its spins, and print the charges of r²SCAN+rVV10's orbitals, which they then hold still. Their energies and forces, of which VASP can warn, aren't used. HSE06's exact exchange is on VASP's coarser grid (PRECFOCK = Fast), which by an estimate puts about 1% of such cases off by 0.02 to 0.05 eV, or over 10% of a small value.", "search": "Paths were searched with the potential PET-MAD (PET-MAD-S 1.6, learned from r²SCAN without spin), with D3(BJ) added. From 2 choices of reacting atoms it relaxed 112 poses with the bonds half made, tried to climb from 16 of them to saddles, and drove the bonds from 10 other starts, and found 17 paths, repeats included. 2 of the lowest paths were then tried in DFT. Each saddle has a negative curvature in DFT, and was followed down on both sides. A lower path, or another reaction altogether, may exist. Any barrier between the gas and the path's start wasn't searched for in DFT. Beside those counts, a second search from 40 new starts, with another learned potential, offered DFT one further path. The lowest product was also sought by a second search, from new starts. ", "zero_point_terms": "They are harmonic, from the vibrations of 11 atoms at and around the reacting bonds, with all the others held. DFT's are from central differences of 0.03 Å, which soften the turning of an X–H, so that a free H₂'s or HF's reads up to about 200i cm⁻¹. "}, "known_errors": ["Where 17 saddles from the same search were set against experiments, mostly for small molecules on silicon and metals, r²SCAN+rVV10's energy from the gas was off by 0.38 eV on average (70% of their mean size), and too low in 16. Against seven measured activation energies of eliminations from silanes, halodisilanes and germanes in the gas, r²SCAN+rVV10 with zero-point terms was off by 0.18 eV on average (8%), and missed our mark on the changes between like reactions (0.28 eV off, or about 100% of their mean size). On those molecules ωB97M-V (7%) and CCSD(T) (5%) met our marks. The highest step of one atom's removal didn't predict the measured activation energies of eight whole etches of Si and SiO₂, and missed our mark. Three of those, all by halogens or their atoms, had a stage for which no path to a stable product was found, and the other five were off by 0.8 eV on average (about 80%). These checks, and any counts of repeated searches, are from calculations in our DFT code, another code. The quickest 26 of 28 steps that were searched afresh in both codes had the same sort of outcome, though in one a search found only a part of the path. Their r²SCAN+rVV10 barriers and other energies differed by a mean 0.018 eV (under 2%), and by at most 0.05 eV but for two reaction energies (0.13 and 0.28 eV), whose searches probably found different products. The other 2 weren't compared.", "In a random 44 steps with a whole barrier, a harder search from another seed moved that by a mean 0.04 eV (3%), and lowered no highest saddle by over 0.05 eV, but in two it found only a barrier 0.3 or 0.5 eV (5 or 48%) higher. Of eight with a partial or stray path, it lowered one by 1.05 eV (75% of those barriers' mean). Of 11 with no barrier, it gave a saddle in one. ", "Energies are electronic ones, extrapolated to no smearing, with no zero-point, thermal or entropy terms and no spin–orbit coupling. They hold for this slab and coverage, and the slab's size wasn't varied for this case.", "A surface that earlier steps prepared may not be in its lowest form. "], "doubts": ["The alloy is one random arrangement, with each layer half Ge and every dimer Si–Ge, whereas Ge gathers at a real face."], "reacting_bonds": {"mechanism_searched": "The reacting Si atom gains F, and the Si atom from which it parts gains H.", "site_and_mechanism": "directly", "bonds_to_form": ["Si55–F83", "Si48–H84"], "bonds_to_break": ["F83–H84", "Si55–Si48"]}, "outcome": "Two saddles were found on the path. On the way other bonds change, and later change back (in intermediate 1, F80–H84 formed, and Ge56–F80 parted). A proton is held on the way by the surface's own F, so the surface helps this path as a base or a relay would. The proton first takes the F off a neighbouring Ge, and the highest saddle is the splitting of that HF, which puts the F back. ", "values": [{"quantity": "barrier", "definition": "The energy of saddle 2 less that of the path's start. It's the path's largest rise from a minimum to a later saddle.", "eV": {"r²SCAN+rVV10": 1.16, "HSE06-D3(BJ)": 1.32, "rev-vdW-DF2": 1.11, "RPBE": 1.1}, "agreement": "The slab's 3 methods with dispersion span 0.21 eV, or 18% of r²SCAN+rVV10's value.", "zero_point_term_to_add_eV": {"r²SCAN+rVV10": -0.13}}, {"quantity": "saddle's energy from the gas", "definition": "The energy of saddle 2 less that of the reactants apart. It's negative where the saddle lies below the gas's level.", "eV": {"r²SCAN+rVV10": 0.62, "HSE06-D3(BJ)": 0.92, "rev-vdW-DF2": 0.66, "RPBE": 1.08}, "agreement": "The slab's 3 methods with dispersion agree on the sign, and span 0.30 eV, or 48% of r²SCAN+rVV10's value. RPBE, without dispersion, has the same sign as r²SCAN+rVV10.", "zero_point_term_to_add_eV": {"r²SCAN+rVV10": -0.06}}, {"quantity": "reverse barrier", "definition": "The energy of saddle 2 less that of the path's end. It's the largest such rise on the way back from the path's end.", "eV": {"r²SCAN+rVV10": 1.92, "HSE06-D3(BJ)": 1.97, "rev-vdW-DF2": 1.76, "RPBE": 1.85}, "agreement": "The slab's 3 methods with dispersion span 0.21 eV, or 11% of r²SCAN+rVV10's value.", "zero_point_term_to_add_eV": {"r²SCAN+rVV10": -0.09}}, {"quantity": "adsorption energy", "definition": "The energy of the path's start less that of the reactants apart. It's negative where the gas binds, before it reacts. Only places near the reacting sites were searched.", "eV": {"r²SCAN+rVV10": -0.54, "HSE06-D3(BJ)": -0.4, "rev-vdW-DF2": -0.45, "RPBE": -0.02}, "agreement": "The slab's 3 methods with dispersion agree on the sign, and span 0.14 eV, or 26% of r²SCAN+rVV10's value.", "zero_point_term_to_add_eV": {"r²SCAN+rVV10": 0.07}}, {"quantity": "reaction energy", "definition": "The energy of the path's end less that of the reactants apart. It's negative where the step releases energy. The product is the minimum in which this path ends, and may not be the lowest.", "eV": {"r²SCAN+rVV10": -1.31, "HSE06-D3(BJ)": -1.05, "rev-vdW-DF2": -1.1, "RPBE": -0.77}, "agreement": "The slab's 3 methods with dispersion agree on the sign, and span 0.26 eV, or 20% of r²SCAN+rVV10's value. RPBE, without dispersion, has the same sign as r²SCAN+rVV10.", "zero_point_term_to_add_eV": {"r²SCAN+rVV10": 0.04}}], "rate_constants": {"about": "log₁₀ of rates in s⁻¹ over one saddle at one site, by harmonic transition-state theory. Each takes its method's energies, and r²SCAN+rVV10's quantum vibrations of the atoms that the zero-point terms cover, with those under 50 cm⁻¹ raised to that. The spread is that of the methods with dispersion. It isn't the whole error, since tunnelling, other paths, anharmonic motion and the other atoms' entropy are left out. None is given where a barrier is too low for the theory, or from a molecule that the method binds by under 3kT. They haven't been checked against measurements, and aren't rates of growth or etching.", "tables": [{"of": "From the gas over saddle 2. It's for a free site and an ideal gas at 1 Torr, and holds while adsorbed molecules mostly desorb again. None is given where they would mostly fill the site.", "rates": [{"celsius": 25, "log10_per_second": {"r²SCAN+rVV10": -6.4, "HSE06-D3(BJ)": -11.4, "rev-vdW-DF2": -7.0, "RPBE": -14.1}, "spread_in_decades": 5.0}, {"celsius": 250, "log10_per_second": {"r²SCAN+rVV10": -2.4, "HSE06-D3(BJ)": -5.3, "rev-vdW-DF2": -2.8, "RPBE": -6.8}, "spread_in_decades": 2.9}, {"celsius": 600, "log10_per_second": {"r²SCAN+rVV10": -0.2, "HSE06-D3(BJ)": -1.9, "rev-vdW-DF2": -0.4, "RPBE": -2.8}, "spread_in_decades": 1.7}]}, {"of": "From the path's start over saddle 2. The molecule can desorb instead, so this doesn't rank gases by how readily they react.", "rates": [{"celsius": 25, "log10_per_second": {"r²SCAN+rVV10": -5.0, "HSE06-D3(BJ)": -7.7, "rev-vdW-DF2": -4.2, "RPBE": null}, "spread_in_decades": 3.5}, {"celsius": 250, "log10_per_second": {"r²SCAN+rVV10": 2.6, "HSE06-D3(BJ)": 1.0, "rev-vdW-DF2": 3.0, "RPBE": null}, "spread_in_decades": 2.0}, {"celsius": 600, "log10_per_second": {"r²SCAN+rVV10": 6.6, "HSE06-D3(BJ)": 5.7, "rev-vdW-DF2": 6.9, "RPBE": null}, "spread_in_decades": 1.2}]}, {"of": "Backwards from the path's end over saddle 2.", "rates": [{"celsius": 25, "log10_per_second": {"r²SCAN+rVV10": -18.1, "HSE06-D3(BJ)": -18.8, "rev-vdW-DF2": -15.3, "RPBE": -16.8}, "spread_in_decades": 3.5}, {"celsius": 250, "log10_per_second": {"r²SCAN+rVV10": -4.6, "HSE06-D3(BJ)": -5.0, "rev-vdW-DF2": -3.0, "RPBE": -3.9}, "spread_in_decades": 2.0}, {"celsius": 600, "log10_per_second": {"r²SCAN+rVV10": 2.6, "HSE06-D3(BJ)": 2.3, "rev-vdW-DF2": 3.6, "RPBE": 3.0}, "spread_in_decades": 1.3}]}]}, "notes": ["Where two minima follow each other on the path, the saddle between them wasn't located. They can differ in conformation or in bonding.", "No saddle was located between intermediate 1 and intermediate 2. But a chain of 15 DFT points joins them, in steps of at most 0.45 Å for an atom and 0.15 Å for a bond, and in r²SCAN+rVV10 its top lies at +0.52 eV, against +0.62 eV for saddle 2.", "A separate search over sites and conformers found no product of this equation alone that lies more than 0.05 eV below this path's."], "states": {"about": "All of these are r²SCAN+rVV10's, unless a key names another method. An atom's number is its place in the cell, and a bonded neighbour is any atom within about 1.3 times the sum of the covalent radii, which at a saddle can be a mere contact. Energies count from the surface before the step, with any arriving gas far away. An imaginary wavenumber is from DFT's curvature along a direction that the optimiser's model gave, so its size is roughly a lower limit. Stiff vibrations are the harmonic ones above 1300 cm⁻¹, of the atoms around the reacting bonds alone. A slab's gap and edges are those of the whole thin slab at its k-points, surface states and underside included, so they aren't the material's own. Those points omit Γ, so they can overstate even the slab's gap, and serve only to compare states. Where a molecule has no bound empty level, its LUMO is a state of its box. The dipole is the whole cell's, and is positive where its positive end is on top. Bader's charges are left out where their basins were doubtful, and on a slab with covalent bonds between like atoms, where their signs can mislead. Hirshfeld's are on another scale, and are usually several times smaller. ", "in_order": [{"state": "the surface before the step", "is": "a minimum", "lengths_Å": {"Si55–Si48": 2.34}, "bonded_neighbours_Å": {"Si48": "Si55 2.34, Si35 2.36, Si40 2.37, Ge56 2.41", "Si55": "F81 1.59, F79 1.59, Si47 2.33, Si48 2.34"}, "hirshfeld_charges_e": {"Si48": -0.01, "Si55": 0.34}, "gap_eV": {"r²SCAN+rVV10": 1.49, "HSE06-D3(BJ)": 1.91}, "band_edges_from_the_vacuum_eV": {"r²SCAN+rVV10": {"highest_filled": -7.05, "lowest_empty": -5.56}, "HSE06-D3(BJ)": {"highest_filled": -7.36, "lowest_empty": -5.45}}, "dipole_e_Å": -1.42}, {"state": "the arriving gas", "is": "a molecule of HF", "lengths_Å": {"F83–H84": 0.92}, "stiff_vibrations_per_cm": [4055], "bonded_neighbours_Å": {"F83": "H84 0.92", "H84": "F83 0.92"}, "hirshfeld_charges_e": {"F83": -0.22, "H84": 0.22}, "homo_lumo_gap_eV": {"r²SCAN+rVV10": 9.72, "HSE06-D3(BJ)": 10.73}}, {"state": "the path's start", "is": "a minimum", "energy_eV": -0.54, "lengths_Å": {"Si55–F83": 3.63, "Si48–H84": 3.28, "F83–H84": 0.95, "Si55–Si48": 2.35}, "stiff_vibrations_per_cm": [3416], "bonded_neighbours_Å": {"Si48": "Si55 2.35, Si35 2.36, Si40 2.37, Ge56 2.41", "Si55": "F81 1.59, F79 1.59, Si47 2.33, Si48 2.35", "F83": "H84 0.95", "H84": "F83 0.95"}, "hirshfeld_charges_e": {"Si48": -0.01, "Si55": 0.34, "F83": -0.17, "H84": 0.15}, "gap_eV": {"r²SCAN+rVV10": 1.48, "HSE06-D3(BJ)": 1.9}, "dipole_e_Å": -1.3}, {"state": "saddle 1", "is": "a saddle", "energy_eV": 0.26, "lengths_Å": {"Si55–F83": 1.64, "Si48–H84": 3.06, "F83–H84": 1.68, "Si55–Si48": 2.89}, "angles_deg": {"H84–F83–Si55": 123, "Si48–Si55–F83": 71, "F83–H84–Si48": 66, "Si55–Si48–H84": 59}, "stiff_vibrations_per_cm": [3451], "bonded_neighbours_Å": {"Si48": "Si35 2.35, Si40 2.37, Si55 2.89, Ge56 2.35", "Si55": "F81 1.58, F79 1.60, F83 1.64, Si47 2.37, Si48 2.89", "F83": "Si55 1.64", "H84": "F80 0.95"}, "hirshfeld_charges_e": {"Si48": -0.06, "Si55": 0.41, "F83": -0.14, "H84": 0.17}, "gap_eV": {"r²SCAN+rVV10": 1.06, "HSE06-D3(BJ)": 1.45}, "dipole_e_Å": -1.18, "other_bonds_since_the_reactants": "F80–H84 formed"}, {"state": "intermediate 1", "is": "a minimum", "energy_eV": 0.08, "lengths_Å": {"Si55–F83": 1.61, "Si48–H84": 3.17, "F83–H84": 1.74, "Si55–Si48": 3.63}, "other_bonds_since_the_reactants": "F80–H84 formed, and Ge56–F80 parted"}, {"state": "intermediate 2", "is": "a minimum", "energy_eV": 0.01, "lengths_Å": {"Si55–F83": 1.59, "Si48–H84": 3.69, "F83–H84": 3.83, "Si55–Si48": 3.49}, "other_bonds_since_the_reactants": "F80–H84 formed, and Ge56–F80 parted"}, {"state": "saddle 2", "is": "a saddle", "energy_eV": 0.62, "lengths_Å": {"Si55–F83": 1.59, "Si48–H84": 1.85, "F83–H84": 2.53, "Si55–Si48": 3.6}, "angles_deg": {"H84–F83–Si55": 95, "Si48–Si55–F83": 57, "F83–H84–Si48": 86, "Si55–Si48–H84": 60}, "imaginary_wavenumber_per_cm": 1082, "bonded_neighbours_Å": {"Si48": "H84 1.85, Si35 2.33, Si40 2.38, Ge56 2.37", "Si55": "F81 1.57, F79 1.58, F83 1.59, Si47 2.33", "F83": "Si55 1.59", "H84": "F80 1.19, Si48 1.85"}, "hirshfeld_charges_e": {"Si48": -0.05, "Si55": 0.47, "F83": -0.16, "H84": 0.06}, "gap_eV": {"r²SCAN+rVV10": 1.37, "HSE06-D3(BJ)": 1.76}, "dipole_e_Å": -1.29, "other_bonds_since_the_reactants": "F80–H84 formed"}, {"state": "the path's end", "is": "a minimum", "energy_eV": -1.31, "lengths_Å": {"Si55–F83": 1.59, "Si48–H84": 1.49, "F83–H84": 2.38, "Si55–Si48": 3.83}, "stiff_vibrations_per_cm": [2174], "bonded_neighbours_Å": {"Si48": "H84 1.49, Si35 2.33, Si40 2.37, Ge56 2.39", "Si55": "F81 1.56, F79 1.58, F83 1.59, Si47 2.34", "F83": "Si55 1.59", "H84": "Si48 1.49"}, "hirshfeld_charges_e": {"Si48": 0.06, "Si55": 0.49, "F83": -0.15, "H84": -0.08}, "gap_eV": {"r²SCAN+rVV10": 1.6, "HSE06-D3(BJ)": 2.01}, "dipole_e_Å": -1.42}]}, "structures": {"about": "Positions in Å of the reacting groups and the atoms that hold them, with the vacuum along +z. The minima and saddles are r²SCAN+rVV10's. The slab is periodic in its plane, so two bonded atoms may be printed a cell apart.", "the path's start": "Si35 2.73 -0.04 12.42; Si40 0.05 2.81 12.55; Si47 -1.35 -1.41 13.88; Si48 1.43 1.35 13.81; Si55 -0.04 0.07 15.12; Ge56 3.32 2.14 15.08; F79 -1.03 1.06 15.88; F80 2.79 2.50 16.76; F81 0.80 -0.71 16.22; F83 0.72 3.54 15.91; H84 1.40 3.23 16.50", "saddle 1": "Si35 2.76 -0.03 12.40; Si40 0.07 2.74 12.53; Si47 -1.37 -1.36 14.01; Si48 1.26 1.12 13.80; Si55 -0.51 -0.04 15.77; Ge56 3.16 2.08 14.78; F79 -1.81 -0.22 16.68; F80 2.10 2.47 16.78; F81 0.68 -0.79 16.50; F83 -0.27 1.54 16.14; H84 1.21 2.16 16.68", "saddle 2": "Si35 2.75 -0.05 12.40; Si40 0.07 2.73 12.56; Si47 -1.39 -1.40 13.99; Si48 1.39 1.21 13.82; Si55 -1.24 -0.10 15.92; Ge56 3.33 2.12 14.82; F79 -2.73 -0.15 16.44; F80 2.21 1.86 16.45; F81 -0.26 -0.57 17.04; F83 -1.00 1.46 15.68; H84 1.52 1.30 15.66", "the path's end": "Si35 2.82 -0.01 12.34; Si40 0.03 2.75 12.55; Si47 -1.45 -1.44 14.01; Si48 1.49 1.30 13.74; Si55 -1.30 -0.13 15.95; Ge56 3.24 2.13 15.13; F79 -2.80 -0.08 16.43; F80 2.70 2.52 16.75; F81 -0.39 -0.66 17.11; F83 -0.92 1.39 15.68; H84 0.76 0.22 14.47"}, "run_times": ["search for the lowest product with the learned potential PET-MAD and D3(BJ), 2 runs (82 to 84 atoms): 235 to 322 s each on 16 vCPUs (AMD EPYC, Intel Xeon).", "relaxations with the learned potential PET-MAD and D3(BJ) (82 atoms): 155 s on 8 vCPUs (AMD EPYC).", "search for the step's paths with the learned potential PET-MAD and D3(BJ) (84 atoms): 2,293 s on 16 vCPUs (AMD EPYC).", "starts for a second search with the learned potential PET-MAD and D3(BJ) (84 atoms): 333 s on 8 vCPUs (AMD EPYC).", "searches for saddles and their ends with a learned potential, and not DFT (84 atoms): 108 s on one shared H100.", "single points on a second search's paths with the learned potential PET-MAD and D3(BJ) (84 atoms): 51 s on 4 vCPUs (AMD EPYC).", "first guesses at the step's saddles with the learned potential PET-MAD and D3(BJ) (84 atoms): 287 s on 16 vCPUs (AMD EPYC).", "relaxations with a learned potential, and not DFT (84 atoms): 23 s on one shared H100.", "checks of the proposed structures with the learned potential PET-MAD and D3(BJ) (84 atoms): 27 s on 8 vCPUs (Intel Xeon).", "single points of a molecule or a capped cluster in HSE06-D3(BJ), ωB97M-V, r²SCAN+rVV10, in a triple-zeta basis, in PySCF (2 atoms): 10 s on 8 vCPUs (AMD EPYC).", "CCSD(T) of a molecule or a capped cluster in a triple-zeta basis, with MP2 in a quadruple-zeta one, in PySCF (2 atoms): 10 s on 8 vCPUs (AMD EPYC)."]}